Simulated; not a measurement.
{"formula": "NiPd6In5", "space_group": "Immm", "property": "relaxed structure and formation energy", "method": {"name": "r²SCAN", "program": "dft", "known_error": "On magnetic metals in our tests, it missed measured formation enthalpies by 0.08 eV per atom and volumes by 2% on average. Its competing phases and elements may have used any of our builds. Put on one zero, their energies agreed within 0.13 meV per atom in nine of ten, but about one magnetic run in fifty ended in another state."}, "notes": ["The hull is built from a list of measured and predicted phases of these elements, in the same method. Most of those were relaxed by a learned potential and then loosely by DFT, which in a few left the potential's cell as it was.", "In our tests the cohesive energies of 22 transition metals missed by 0.4 eV per atom on average, and a compound carries its elements' errors in proportion.", "The states at the Fermi level are averaged over about 0.1 eV.", "A label such as Pd1 counts that element's sites, in the structure's order.", "Our list of phases has no other structure of this formula, so none was compared.", "r²SCAN can give a metal moments that are too large, or that the real one lacks, and can choose the wrong order."], "structure": {"cell": {"a": 4.515, "b": 6.523, "c": 13.593}, "sites": [["Ni", "2a", 0, 0, 0], ["Pd", "4h", 0, 0.251, 0.5], ["Pd", "8l", 0, 0.2453, 0.1632], ["In", "2d", 0.5, 0, 0.5], ["In", "4i", 0, 0, 0.332], ["In", "4j", 0.5, 0, 0.1601]], "relaxed_in": "r²SCAN", "before_relaxation": {"source": "a calculated one from the Alexandria database", "space_group": "Immm", "cell": {"a": 4.514, "b": 6.722, "c": 13.654}, "sites": [["Ni", "2a", 0, 0, 0], ["Pd", "4h", 0, 0.2438, 0.5], ["Pd", "8l", 0, 0.2469, 0.1651], ["In", "2d", 0.5, 0, 0.5], ["In", "4i", 0, 0, 0.3308], ["In", "4j", 0.5, 0, 0.1555]]}}, "values": {"formation_energy_eV_per_atom": -0.465, "energy_above_hull_meV_per_atom": 67, "cohesive_energy_eV_per_atom": 3.9, "band_gap_eV": 0.0, "states_at_fermi_level_per_eV_per_atom": 0.39, "unenhanced_sommerfeld_coefficient_mJ_per_K2_per_mol_of_atoms": 0.93, "density_g_per_cm3": 10.55, "volume_Å3_per_atom": 16.68, "magnetic_order": "antiferromagnetic", "kind_of_order_is_decided_in_this_method": true, "net_moment_μB_per_formula_unit": 0.0, "dimensions_of_bonding": 3, "is_polar": false, "nearest_neighbours_Å": {"Pd–In": 2.72, "Ni–Pd": 2.74}, "neighbours": {"Ni": "8 Pd (4 at 2.74 and 4 at 2.78 Å) and 4 In at 3.14 Å", "Pd1": "6 In (2 at 2.72, 2 at 2.79 and 2 at 2.81 Å), 2 Ni at 2.78 Å and 6 Pd (4 at 3.17, 1 at 3.25 and 1 at 3.27 Å)", "Pd2": "1 Ni at 2.74 Å, 7 In (3 at 2.77, 3 at 2.80 and 1 at 2.92 Å) and 6 Pd at 3.17 to 3.32 Å", "In1": "8 Pd (4 at 2.77 and 4 at 2.79 Å) and 4 In at 3.21 Å", "In2": "8 Pd (6 at 2.80 and 2 at 2.81 Å) and 6 In (2 at 3.21, 2 at 3.25 and 2 at 3.26 Å)", "In3": "8 Pd (2 at 2.72, 4 at 2.77 and 2 at 2.92 Å), 2 Ni at 3.14 Å and 4 In (2 at 3.25 and 2 at 3.26 Å)"}, "lowest_mixture_of_other_formulas": [{"formula": "Pd13In9", "space_group": "P-3m1", "share_of_atoms": 0.698, "formation_energy_eV_per_atom": -0.588, "structure_is_by_analogy": true}, {"formula": "Pd2In3", "space_group": "P-3m1", "share_of_atoms": 0.218, "formation_energy_eV_per_atom": -0.556, "structure_is_from": "the Materials Project"}, {"formula": "Ni", "share_of_atoms": 0.083}], "energy_above_that_mixture_meV_per_atom": 67}, "notes_on_the_results": {"notes": ["DFT reaches this structure both by itself and after a learned potential has taken the relaxation's first steps. No distortion of lower symmetry was looked for, except any that an order of spins or orbitals brings, so the crystal may be unstable against one.", "The formation energy is relative to ferromagnetic fcc Ni, fcc Pd (ferromagnetic in r²SCAN, unlike the real metal; the moments lower that metal by about 10 meV per Pd atom) and tetragonal In."]}, "run_times": {"relaxation_and_ground_state": ["The learned potential PET-OMat, first guess at the structure, which DFT may not use (12 atoms): 14 s on 4 vCPUs (AMD EPYC).", "r²SCAN single point, 8 runs (12 atoms): from 14 s (48 k-points, spin-polarised) to 75 s (192 k-points, spin-polarised, light settings) on 4 vCPUs, summing to 5.6 min.", "r²SCAN single point, 10 runs (spin-polarised): from 8 s (12 atoms, 240 k-points, light settings) to 70 s (24 atoms, 240 k-points) on 16 vCPUs, summing to 5.0 min.", "r²SCAN relaxation, 5 runs: from 6 s (12 atoms, 192 k-points, 2 steps) to 71 s (24 atoms, 120 k-points, spin-polarised, 8 steps) on 16 vCPUs (AMD EPYC), summing to 2.0 min.", "r²SCAN relaxation (24 atoms, 120 k-points, spin-polarised, 9 steps): 25 min on 32 vCPUs (Intel Xeon).", "r²SCAN single point, 2 runs (24 atoms, 240 k-points, spin-polarised): 9.0 to 10 min each on 32 vCPUs (Intel Xeon).", "r²SCAN single point with band energies (24 atoms, 240 k-points, bands at 172 k-points, spin-polarised): 2.3 min on 16 vCPUs (AMD EPYC).", "Together these used 27 vCPU-hours."]}}